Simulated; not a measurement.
{"formula": "LaAu2As2", "space_group": "I4/mmm", "property": "Mössbauer parameters", "of": {"nucleus": "197Au"}, "method": {"name": "r²SCAN", "program": "dft", "known_error": "Those of linear gold(I) were 11 to 38% too small, and those of square-planar gold(III) up to 1.9 mm/s off, most of all where the measured one is near zero."}, "notes": ["Spin–orbit coupling is left out, which can move the gradients at and beside Au. In our tests it moved some heavy elements' by next to nothing, and Bi's in Bi₂Se₃ by over half."], "structure": {"cell": {"a": 4.187, "c": 12.288}, "sites": [["La", "2a", 0, 0, 0], ["Au", "4d", 0, 0.5, 0.25], ["As", "4e", 0, 0, 0.3909]], "relaxed_in": "r²SCAN", "starting_structure": "a calculated one from the Alexandria database"}, "values": {"sites": {"Au": {"isomer_shift_mm_per_s": null, "quadrupole_splitting_mm_per_s": 0.49, "Vzz_1e21_V_per_m2": 4.59, "asymmetry": 0, "Vzz_axis": "along c"}}}, "ground_state": {"method": "r²SCAN", "program": "dft", "energy_above_hull_meV_per_atom": 138, "magnetic_order": "none"}, "notes_on_the_results": {"notes": ["The parameters are for atoms at rest. Velocities are for the γ ray of 77.3 keV. The splitting has the sign of eQVzz, for the ground level's tabulated quadrupole moment Q of +547 mb (Stone, IAEA, INDC(NDS)-0833, 2021).", "At Au the isomer shift comes out as −0.12 mm/s.", "By Löwdin's projections in the DFT code, Au's d orbitals hold 9.69 electrons, and dxy + dx²−y² − (dxz + dyz)/2 − dz² is +0.03, with z along the axis of Vzz. These counts move charge from anions to cations, so they compare only between sites with like neighbours, and to about 0.03 electron. A positive imbalance makes Vzz more positive, but uneven p orbitals, which aren't counted, often outweigh it.", "The isomer shift is against a source in Pt, from the density at the nucleus by a straight line that is fitted to the measured shifts of 12 sites. It misses those by nearly a fifth of their range, so the shift isn't given as a value.", "The remaining notes are on the crystal's structure and ground state.", "Another structure of this formula, one from Alexandria in space group Cmcm, lies 98 meV per atom below the crystal."]}, "run_times": {"this_property": ["r²SCAN single point with electric field gradients (5 atoms, 4,000 k-points): 97 s on 4 vCPUs (Intel Xeon).", "r²SCAN single point with electric field gradients on a coarser k-mesh as a check (5 atoms, 1,728 k-points): 31 s on 4 vCPUs (Intel Xeon).", "r²SCAN single point (5 atoms, 800 k-points): 21 s on 4 vCPUs (Intel Xeon).", "Together these used 9.9 vCPU-minutes."]}}